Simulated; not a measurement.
{"formula": "C4H9N3O2", "space_group": "P2_1/c", "property": "Bader charges", "method": {"name": "r²SCAN+rVV10, with Bader's analysis of the density", "program": "our DFT code", "known_error": "In our tests on over 100 crystals, our DFT code's and VASP's mean charges of an element differed by 0.01 e in the median, and by about 0.3 e at most, in perchlorates, where our DFT code's match a calculation with all the electrons."}, "notes": ["Sites are numbered by element in the order of the structure's list, and are given only where an element's atoms differ by 0.05 e or more.", "A Bader charge is not an oxidation state: in a salt it's usually smaller, and in an alloy it also counts how the atoms share the space.", "Our own script averages the atoms' charges, and gives any maximum of the density on a bond between two like atoms of a non-metal or metalloid to those atoms.", "The remaining notes are on the crystal's structure and ground state.", "In a crystal of molecules, the gap in r²SCAN+rVV10 was typically 35 to 45% narrower than by G₀W₀ in our tests."], "values": {"mean_charges_e": {"C": 1.06, "H": 0.26, "O": -1.29, "N": -1.33}, "charges_of_unlike_sites_e": {"C1": 0.34, "C2": 1.79, "C3": 1.75, "C4": 0.35, "H1": 0.04, "H2": 0.49, "H3": 0.05, "H4": 0.06, "H5": 0.51, "H6": 0.06, "H7": 0.52, "H8": 0.08, "H9": 0.51, "N1": -1.34, "N2": -1.28, "N3": -1.36}, "mean_basin_volumes_Å3": {"C": 6.5, "H": 4.5, "O": 17.0, "N": 15.4}}, "structure": {"cell": {"a": 9.708, "b": 5.587, "c": 11.72, "beta": 106.21}, "sites": [["C", "4e", 0.1216, 0.1638, 0.0716], ["C", "4e", 0.2489, 0.5182, 0.1598], ["C", "4e", 0.2796, 0.0475, 0.3985], ["C", "4e", 0.3326, 0.1962, 0.5123], ["H", "4e", 0.0255, 0.254, 0.5131], ["H", "4e", 0.043, 0.007, 0.6736], ["H", "4e", 0.1475, 0.0023, 0.0301], ["H", "4e", 0.1014, 0.1143, 0.1556], ["H", "4e", 0.1518, 0.7037, 0.2661], ["H", "4e", 0.3352, 0.1162, 0.9867], ["H", "4e", 0.3559, 0.6831, 0.7322], ["H", "4e", 0.4434, 0.1462, 0.5561], ["H", "4e", 0.4537, 0.6271, 0.164], ["O", "4e", 0.1639, 0.5657, 0.88], ["O", "4e", 0.361, 0.0511, 0.3315], ["N", "4e", 0.1428, 0.5603, 0.2097], ["N", "4e", 0.2439, 0.1772, 0.5925], ["N", "4e", 0.3584, 0.6707, 0.1794]], "relaxed_in": "r²SCAN+rVV10", "starting_structure": "a measured one from the Crystallography Open Database"}, "ground_state": {"method": "r²SCAN+rVV10", "program": "our DFT code", "energy_above_hull_meV_per_atom": 106, "magnetic_order": "none"}, "notes_on_the_results": {"notes": ["The basins leave out 4% of the cell, where the density is under 0.001 electrons per bohr³.", "The remaining notes are on the crystal's structure and ground state.", "Its volume ends 5% smaller than in the measured structure from which it began. The calculation leaves out thermal and zero-point expansion."]}, "run_times": {"this_property": ["Our DFT code, r²SCAN+rVV10 single point with Bader charges (72 atoms, 72 k-points): 52 s on 16 vCPUs (Intel Xeon)."]}}